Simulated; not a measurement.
{"formula": "Ba4LaO5", "space_group": "I4", "property": "relaxed structure and formation energy", "method": {"name": "r²SCAN", "program": "dft", "known_error": "On oxides and halides in our tests, it missed measured formation enthalpies by 0.07 eV per atom and volumes by 1% on average. Its competing phases and elements may have used any of our builds. Put on one zero, their energies agreed within 0.13 meV per atom in nine of ten, but about one magnetic run in fifty ended in another state."}, "notes": ["A learned potential took the relaxation's first steps, and DFT finished it. No distortion of lower symmetry was looked for, except any that an order of spins or orbitals brings, so the crystal may be unstable against one.", "The hull is built from a list of measured and predicted phases of these elements, in the same method. Most of those were relaxed by a learned potential and then loosely by DFT, which in a few left the potential's cell as it was.", "The states at the Fermi level are averaged over about 0.1 eV.", "A label such as O1 counts that element's sites, in the structure's order.", "The formation energy is relative to bcc Ba, double hcp La and O₂ molecules.", "Our list of phases has no other structure of this formula, so none was compared."], "structure": {"cell": {"a": 8.622, "c": 5.458}, "sites": [["Ba", "8c", 0.1005, 0.3004, 0], ["La", "2a", 0, 0, 0.4885], ["O", "2a", 0, 0, 0.0305], ["O", "8c", 0.0921, 0.2715, 0.4995]], "relaxed_in": "r²SCAN", "before_relaxation": {"source": "a calculated one from the Alexandria database", "space_group": "I4", "cell": {"a": 8.706, "c": 5.55}, "sites": [["Ba", "8c", 0.1016, 0.3003, 0], ["La", "2a", 0, 0, 0.4811], ["O", "2a", 0, 0, 0.0463], ["O", "8c", 0.0915, 0.27, 0.4995]]}}, "values": {"formation_energy_eV_per_atom": -2.832, "energy_above_hull_meV_per_atom": 28, "cohesive_energy_eV_per_atom": 5.46, "band_gap_eV": 0.0, "states_at_fermi_level_per_eV_per_atom": 0.21, "unenhanced_sommerfeld_coefficient_mJ_per_K2_per_mol_of_atoms": 0.5, "density_g_per_cm3": 6.29, "volume_Å3_per_atom": 20.29, "magnetic_order": "none", "dimensions_of_bonding": 3, "is_polar": true, "nearest_neighbours_Å": {"La–O": 2.47, "Ba–O": 2.72}, "neighbours": {"Ba": "6 O at 2.72 to 2.98 Å [BaO₆ octahedron, angles 79 to 96°]", "La": "6 O (4 at 2.47, 1 at 2.50 and 1 at 2.96 Å) [LaO₆ octahedron, uneven bonds]", "O1": "2 La at 2.50 and 2.96 Å and 4 Ba at 2.74 Å", "O2": "1 La at 2.47 Å and 5 Ba at 2.72 to 2.98 Å"}, "shortest_distances_of_other_pairs_Å": {"Ba–La": 3.82, "Ba–Ba": 3.85}, "lowest_mixture_of_other_formulas": [{"formula": "BaO", "space_group": "Fm-3m", "share_of_atoms": 0.5, "formation_energy_eV_per_atom": -2.759, "structure_is_from": "the Materials Project"}, {"formula": "BaLa2O4", "space_group": "Pnma", "share_of_atoms": 0.35, "formation_energy_eV_per_atom": -3.432, "structure_is_from": "the Materials Project"}, {"formula": "Ba2O", "space_group": "Ibam", "share_of_atoms": 0.15, "formation_energy_eV_per_atom": -1.86, "structure_is_from": "our own calculations"}], "energy_above_that_mixture_meV_per_atom": 28}, "notes_on_the_results": {"notes": ["Through its 6 O, Ba shares edges with 9 Ba and 3 La, and corners with 5 Ba (Ba–O–Ba 169 to 173°) and 1 La. Through its 6 O, La shares edges with 12 Ba, and corners with 4 Ba and 2 La (La–O–La 180°).", "The relaxed crystal is itself among the listed phases, one from Alexandria.", "No lower state came from starting with parallel spins."]}, "run_times": {"relaxation_and_ground_state": ["The learned potential PET-MAD, first guess at the structure, which DFT may not use (10 atoms): 12 s on 4 vCPUs (Intel Xeon).", "r²SCAN single point, 5 runs (10 atoms): from 8 s (96 k-points, light settings) to 26 s (500 k-points) on 4 vCPUs (AMD EPYC), summing to 70 s.", "r²SCAN relaxation (10 atoms, 180 k-points, 6 steps): 10 s on 16 vCPUs (AMD EPYC).", "r²SCAN single point with band energies (10 atoms, 256 k-points, bands at 191 k-points): 12 s on 16 vCPUs (AMD EPYC).", "Together these used 11 vCPU-minutes."]}}